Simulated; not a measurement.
{"formula": "NdMn2", "space_group": "Ama2", "property": "Bader charges", "method": {"name": "r²SCAN, with Bader's analysis of the density", "program": "our DFT code", "known_error": "In our tests on ten compounds of lanthanides with 4f in the core, our DFT code's charge on the lanthanide was 0.03 to 0.08 e higher than VASP's, and no other element's differed by more."}, "notes": ["A Bader charge is not an oxidation state: in a salt it's usually smaller, and in an alloy it also counts how the atoms share the space.", "Our own script averages the atoms' charges, and gives any maximum of the density on a bond between two like atoms of a non-metal or metalloid to those atoms.", "Electrons between the atoms, as in an electride, count as an atom's unless the density has a maximum there.", "The remaining notes are on the crystal's structure and ground state.", "Nd is calculated as trivalent, with its 4f electrons held in the core, so their moment and levels are left out. Its PAW file is pslibrary's, regenerated with an added f projector that was set by agreement with VASP.", "A non-collinear magnetic order, of which none was calculated, may be lower.", "r²SCAN can give a metal moments that are too large, or that the real one lacks, and can choose the wrong order.", "r²SCAN's large moments on Mn made several metals' volumes over 5% too large in our tests."], "structure": {"cell": {"a": 9.216, "b": 9.958, "c": 5.584}, "sites": [["Nd", "8c", 0.0644, 0.1668, 0], ["Mn", "4a", 0, 0, 0.4923], ["Mn", "4b", 0.25, 0.1602, 0.5088], ["Mn", "4b", 0.25, 0.4146, 0.2686], ["Mn", "4b", 0.25, 0.4175, 0.7683]], "relaxed_in": "r²SCAN", "starting_structure": "a calculated one from the Materials Project"}, "values": {"mean_charges_e": {"Nd": 1.04, "Mn": -0.52}, "mean_basin_volumes_Å3": {"Nd": 22.4, "Mn": 20.8}}, "ground_state": {"method": "r²SCAN", "program": "our DFT code", "energy_above_hull_meV_per_atom": 27, "magnetic_order_without_4f_moments": "ferrimagnetic", "kind_of_order_is_decided_in_this_method": false}, "notes_on_the_results": {"notes": ["The remaining notes are on the crystal's structure and ground state.", "The crystal's relaxation began in space group Cmcm with 12 atoms in the primitive cell, and didn't keep that symmetry."]}, "run_times": {"this_property": ["Our DFT code, r²SCAN single point with Bader charges (12 atoms, 384 k-points, spin-polarised): 3.8 min on 16 vCPUs (Intel Xeon)."]}}